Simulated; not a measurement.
{"material": "amorphous SiO₂/largely crystalline HfO₂ with an oxide layer of Pa, at 3.6×10¹⁴ cations/cm²", "family": "thinner and thicker dipole layers between amorphous silica and largely crystalline hafnia", "design": {"dopant": "Pa", "codopant": null, "share": 50, "cations": 4}, "added_cations_1e14_per_cm2": {"Pa": 3.63}, "method": "Learned potentials made this structure. NEP89 quenched the two films, and PET-MAD relaxed them, and then, with every mass set to 25 u, melted the middle of the stack at 5000 K, held it at 3200 K for 4.5 ps, cooled it to 1400 K in 9 ps and then to 100 K, and relaxed it. r²SCAN at 500 eV (PAW, Γ point, dipole correction) then relaxed it for up to 12 steps, towards 0.12 eV/Å. Atoms tagged 0 stayed where the potentials put them, and those tagged 2 moved as one body. The undoped stacks' and crystalline oxides' values were calculated beforehand in the DFT code, with the same PAW files. A threshold shift is the vacuum step of a blank, which is the same stack with a layer of HfO₂, less this stack's. The blank's layer has as many cations as this one. What HSE06 adds to the blank is taken from a blank with eight. No cell was tested for whether bonds still join the silica to the hafnia.", "check_against_measurements": "At this dose the method failed its check. With La, Al and Y, mean shifts from the blank were 0.165 V off, where predicting no shift gives 0.166, though the three came out in the measured order. From the stack with no layer, which wasn't the check's zero, they were 0.05 V off. The measured values were interpolated or scaled from other doses, and the other elements and quantities are unchecked at this one. No measured shift was compared for Pa.", "limits": "There is no silicon channel, gate metal or fixed charge, and the layer was put at the interface by hand. The potentials have no explicit long-range electrostatics. PET-MAD's energies favour large dipoles more than r²SCAN's do, so it probably exaggerates differences between layers. The slab's free faces can set its gap. The melt's height is fixed by an assumed volume for each oxide, which the added thickness mostly repeats.", "note": "This is one small glass. Its step scatters from glass to glass by 0.6 to 1.2 V, depending on the layer, so only the mean of many is a prediction. A state's shares are as the DFT code divides it among the atoms, and another division would give other shares.", "zero_of_the_shifts": "The blank only adds HfO₂ to HfO₂, which should shift nothing, yet its vacuum step lies 0.21 ± 0.05 V from that of the stack with no layer, for an unknown cause. So the zero of these shifts is unsure by about that much, and those from the blank were mostly more negative than the measured ones.", "threshold_shift_of_all_cells_V": {"mean": -0.233, "standard_error": 0.067, "cells": 126, "mean_from_the_stack_with_no_layer": -0.027}, "r2SCAN": {"vacuum_step_hafnia_less_silica_eV": -2.024, "slab_gap_eV": 1.982, "highest_filled_state_shares": {"O": 0.95, "Si": 0.05, "Hf": 0.0, "Pa": 0.0}, "lowest_empty_state_shares": {"O": 0.11, "Si": 0.0, "Hf": 0.01, "Pa": 0.88}, "threshold_shift_V": 1.332, "largest_force_left_eV_per_angstrom": 0.12, "dopants": {"Pa": {"effective_coordination_number": 5.5, "oxygen_bond_angstrom": 2.193, "share_of_its_oxygens_on_Si": 0.35, "share_of_its_oxygens_on_Hf": 0.7}}, "Si_O_Si_bridges": 40, "oxygens_on_one_Si": 15, "O_O_bonds": 0}, "structure_from_the_learned_potentials": {"cell_angstrom": [10.5, 10.5, 28.0], "elements": "O Si O O Si O O O O O O O Si Si O O Si Si O O Si O O O O O O Si Si O Si Si O Si Si Si O Si O O O Si Si O O O O O Si Si O O Si Si O O O O O O Si O O O O Si O O O O Si O O O O Hf O O Hf O O O O O O O Hf O O O O O O Hf O O O O Hf O O O Hf Hf O O Hf Hf O O O O O O O O Hf O Hf O Hf Hf O Hf O Hf O Hf O Hf Hf O Hf O O Hf O Hf Hf O O Hf O Hf Pa O O O Pa Pa O O O O O O Pa O", "tags": "11101010001001110000010010011111101100010101111100010010000101001011001012222211221111222121212211221211112221111112122212222121211121212221121111111111111111", "positions_angstrom": [[1.348, 2.699, 11.623], [1.287, 9.663, 13.794], [10.271, 1.348, 10.117], [10.174, 3.996, 5.231], [4.744, 1.857, 13.09], [6.128, 1.006, 5.709], [4.827, 2.031, 9.449], [4.032, 7.667, 8.332], [0.287, 7.834, 7.547], [8.171, 8.088, 7.897], [4.882, 1.164, 14.616], [9.475, 1.37, 5.622], [5.433, 10.312, 6.603], [3.604, 3.118, 9.238], [10.087, 8.602, 9.872], [1.207, 9.328, 12.162], [9.619, 8.668, 8.297], [2.504, 10.096, 6.865], [2.319, 4.42, 5.61], [2.261, 8.677, 6.063], [0.765, 8.012, 6.003], [6.807, 7.092, 9.902], [1.303, 0.606, 6.492], [10.314, 9.224, 5.392], [5.345, 6.638, 12.237], [5.412, 8.695, 6.286], [7.575, 3.194, 5.533], [0.251, 5.607, 12.783], [4.632, 9.573, 12.03], [3.435, 3.984, 10.65], [6.72, 6.426, 11.377], [8.952, 1.096, 11.012], [10.408, 3.942, 9.708], [4.936, 7.294, 7.028], [2.578, 3.706, 12.018], [0.799, 2.606, 10.09], [6.409, 2.52, 7.835], [6.594, 1.3, 8.897], [6.242, 6.45, 7.475], [2.097, 2.389, 9.132], [8.523, 5.543, 8.455], [0.75, 8.213, 11.002], [10.264, 0.127, 6.276], [7.666, 1.275, 10.012], [1.805, 5.01, 12.6], [6.984, 4.864, 11.232], [7.907, 7.168, 12.242], [3.984, 8.654, 13.207], [9.132, 2.937, 5.94], [0.816, 5.0, 5.863], [6.099, 10.469, 8.086], [4.268, 9.183, 10.497], [6.217, 2.586, 6.21], [9.75, 4.507, 8.329], [2.018, 0.518, 14.441], [9.269, 3.171, 7.544], [0.504, 5.069, 7.461], [4.152, 6.164, 6.152], [0.719, 6.55, 5.299], [6.241, 9.453, 12.3], [3.755, 4.588, 6.382], [1.739, 8.42, 14.71], [2.544, 9.824, 8.457], [3.454, 4.271, 7.946], [0.204, 6.921, 11.793], [7.463, 6.754, 8.468], [3.541, 2.996, 13.139], [8.838, 2.116, 12.269], [3.888, 0.28, 6.462], [4.923, 3.544, 5.884], [3.247, 8.645, 9.364], [9.679, 10.195, 7.739], [9.084, 0.576, 19.04], [2.752, 2.517, 20.749], [0.027, 2.509, 20.944], [4.156, 7.758, 21.239], [2.785, 0.76, 22.7], [8.036, 0.76, 22.7], [7.61, 3.85, 12.795], [4.216, 0.631, 12.176], [0.02, 6.005, 20.948], [8.03, 4.259, 22.715], [9.481, 3.373, 18.483], [2.266, 2.672, 17.178], [6.14, 2.48, 12.679], [1.276, 5.096, 17.097], [9.403, 4.256, 21.239], [2.78, 4.257, 22.709], [0.346, 0.754, 22.759], [0.321, 3.176, 15.089], [2.744, 6.003, 20.752], [4.088, 4.696, 18.938], [7.994, 6.003, 20.754], [3.392, 4.531, 17.05], [8.003, 2.519, 20.753], [0.027, 9.503, 20.94], [8.011, 5.516, 16.49], [4.538, 3.139, 16.202], [1.494, 2.508, 22.331], [8.033, 7.756, 22.704], [9.408, 8.443, 18.795], [5.592, 7.763, 22.769], [3.541, 8.816, 17.601], [7.722, 2.42, 18.689], [2.106, 10.465, 17.352], [6.746, 4.166, 18.573], [4.156, 4.26, 21.239], [6.745, 2.511, 22.336], [5.273, 9.508, 20.947], [4.364, 7.706, 19.043], [9.902, 7.998, 16.223], [5.269, 5.634, 16.804], [7.668, 0.367, 14.43], [6.22, 4.984, 14.217], [6.972, 7.864, 14.836], [0.342, 7.757, 22.764], [1.201, 6.799, 15.772], [5.596, 0.76, 22.761], [9.408, 7.754, 21.236], [5.589, 4.259, 22.768], [6.371, 0.554, 16.03], [4.162, 0.761, 21.235], [2.781, 7.756, 22.706], [6.74, 6.008, 22.339], [5.278, 2.512, 20.946], [3.203, 1.29, 15.963], [5.27, 6.011, 20.953], [7.483, 9.609, 18.824], [2.751, 9.507, 20.751], [5.756, 5.915, 18.744], [8.007, 7.448, 16.529], [3.05, 5.856, 15.361], [1.493, 9.504, 22.331], [7.682, 9.679, 16.807], [8.003, 9.507, 20.752], [0.376, 3.302, 17.077], [0.339, 4.255, 22.765], [9.413, 0.756, 21.234], [6.743, 9.508, 22.333], [4.556, 0.101, 16.924], [1.712, 7.973, 17.543], [1.489, 6.003, 22.335], [4.414, 8.099, 16.021], [6.606, 4.175, 16.007], [9.581, 1.669, 14.481], [10.163, 1.137, 16.582], [6.927, 7.611, 18.287], [9.507, 4.629, 12.572], [8.066, 9.003, 13.207], [0.138, 9.657, 17.65], [8.86, 10.113, 11.607], [10.178, 10.019, 14.084], [7.147, 2.209, 16.712], [6.439, 0.744, 18.807], [0.133, 6.143, 14.306], [8.126, 3.229, 14.725], [4.764, 6.929, 14.28], [2.074, 7.859, 10.144]]}, "structure_after_r2SCAN": {"cell_angstrom": [10.5, 10.5, 28.0], "elements": "O Si O O Si O O O O O O O Si Si O O Si Si O O Si O O O O O O Si Si O Si Si O Si Si Si O Si O O O Si Si O O O O O Si Si O O Si Si O O O O O O Si O O O O Si O O O O Si O O O O Hf O O Hf O O O O O O O Hf O O O O O O Hf O O O O Hf O O O Hf Hf O O Hf Hf O O O O O O O O Hf O Hf O Hf Hf O Hf O Hf O Hf O Hf Hf O Hf O O Hf O Hf Hf O O Hf O Hf Pa O O O Pa Pa O O O O O O Pa O", "tags": "11101010001001110000010010011111101100010101111100010010000101001011001012222211221111222121212211221211112221111112122212222121211121212221121111111111111111", "positions_angstrom": [[1.377, 2.644, 11.564], [1.299, 9.708, 13.641], [10.308, 1.32, 10.05], [10.174, 3.996, 5.231], [4.763, 1.878, 12.975], [6.128, 1.006, 5.709], [4.859, 2.015, 9.45], [4.032, 7.667, 8.332], [0.287, 7.834, 7.547], [8.171, 8.088, 7.897], [4.937, 1.147, 14.478], [9.475, 1.37, 5.622], [5.433, 10.312, 6.603], [3.634, 3.101, 9.206], [10.062, 8.611, 9.868], [1.218, 9.421, 12.019], [9.619, 8.668, 8.297], [2.504, 10.096, 6.865], [2.319, 4.42, 5.61], [2.261, 8.677, 6.063], [0.765, 8.012, 6.003], [6.798, 7.211, 9.864], [1.303, 0.606, 6.492], [10.314, 9.224, 5.392], [5.23, 6.717, 12.111], [5.412, 8.695, 6.286], [7.575, 3.194, 5.533], [0.225, 5.606, 12.672], [4.679, 9.616, 11.952], [3.46, 3.963, 10.62], [6.619, 6.501, 11.295], [8.991, 1.098, 10.939], [10.433, 3.922, 9.69], [4.936, 7.294, 7.028], [2.572, 3.687, 11.955], [0.833, 2.581, 10.025], [6.409, 2.52, 7.835], [6.594, 1.3, 8.897], [6.242, 6.45, 7.475], [2.132, 2.368, 9.081], [8.523, 5.543, 8.455], [0.753, 8.24, 10.944], [10.264, 0.127, 6.276], [7.696, 1.246, 9.976], [1.758, 4.994, 12.472], [6.858, 4.942, 11.059], [7.801, 7.175, 12.239], [4.069, 8.755, 13.192], [9.132, 2.937, 5.94], [0.816, 5.0, 5.863], [6.099, 10.469, 8.086], [4.262, 9.159, 10.468], [6.217, 2.586, 6.21], [9.75, 4.507, 8.329], [2.09, 0.519, 14.262], [9.269, 3.171, 7.544], [0.504, 5.069, 7.461], [4.152, 6.164, 6.152], [0.719, 6.55, 5.299], [6.298, 9.499, 12.185], [3.755, 4.588, 6.382], [1.725, 8.4, 14.468], [2.544, 9.824, 8.457], [3.454, 4.271, 7.946], [0.199, 7.012, 11.822], [7.463, 6.754, 8.468], [3.53, 2.987, 13.103], [8.85, 2.17, 12.154], [3.888, 0.28, 6.462], [4.923, 3.544, 5.884], [3.234, 8.633, 9.343], [9.679, 10.195, 7.739], [9.109, 0.548, 18.752], [2.788, 2.486, 20.416], [0.062, 2.478, 20.61], [4.192, 7.728, 20.906], [2.82, 0.729, 22.367], [8.071, 0.73, 22.367], [7.571, 3.945, 12.582], [4.245, 0.671, 12.042], [0.056, 5.974, 20.615], [8.066, 4.229, 22.381], [9.52, 3.486, 18.311], [2.302, 2.715, 16.918], [6.135, 2.528, 12.539], [1.327, 5.136, 16.905], [9.438, 4.225, 20.906], [2.816, 4.226, 22.376], [0.381, 0.723, 22.425], [0.285, 3.242, 14.904], [2.779, 5.972, 20.418], [4.121, 4.669, 18.648], [8.029, 5.972, 20.42], [3.426, 4.538, 16.765], [8.038, 2.488, 20.42], [0.062, 9.473, 20.607], [8.015, 5.531, 16.349], [4.622, 3.134, 15.994], [1.529, 2.477, 21.998], [8.068, 7.726, 22.371], [9.275, 8.366, 18.398], [5.627, 7.732, 22.436], [3.429, 8.861, 17.455], [7.81, 2.435, 18.366], [1.991, 10.518, 17.129], [6.74, 4.114, 18.243], [4.192, 4.229, 20.905], [6.78, 2.48, 22.003], [5.308, 9.477, 20.614], [4.322, 7.674, 18.775], [9.902, 8.045, 15.885], [5.266, 5.668, 16.506], [7.665, 0.383, 14.307], [6.254, 5.046, 13.992], [6.917, 7.888, 14.776], [0.377, 7.726, 22.43], [1.227, 6.808, 15.568], [5.632, 0.729, 22.428], [9.444, 7.724, 20.903], [5.624, 4.229, 22.434], [6.368, 0.577, 15.963], [4.197, 0.731, 20.902], [2.816, 7.726, 22.373], [6.776, 5.978, 22.006], [5.313, 2.481, 20.613], [3.22, 1.301, 15.754], [5.305, 5.98, 20.619], [7.403, 9.55, 18.558], [2.786, 9.476, 20.417], [5.766, 5.884, 18.447], [8.072, 7.447, 16.404], [3.053, 5.856, 15.104], [1.528, 9.473, 21.998], [7.776, 9.685, 16.59], [8.038, 9.476, 20.418], [0.418, 3.356, 16.87], [0.374, 4.224, 22.432], [9.448, 0.725, 20.9], [6.778, 9.478, 22.0], [4.488, 0.093, 16.763], [1.59, 8.04, 17.334], [1.524, 5.973, 22.002], [4.253, 8.097, 15.904], [6.636, 4.177, 15.757], [9.514, 1.741, 14.318], [10.101, 1.279, 16.386], [6.818, 7.635, 18.049], [9.456, 4.709, 12.336], [8.073, 9.015, 13.151], [0.037, 9.706, 17.304], [8.921, 10.15, 11.624], [10.215, 10.099, 14.018], [7.297, 2.239, 16.394], [6.454, 0.753, 18.29], [0.094, 6.027, 14.23], [8.148, 3.357, 14.486], [4.785, 6.978, 14.181], [2.062, 7.823, 10.104]]}, "run_times": ["melt and quench of 2 cells with the learned potential PET-MAD, 64 runs (158 atoms): 2,570 to 5,644 s each on 4 vCPUs (AMD EPYC, Intel Xeon).", "r²SCAN relaxation, 128 runs (158 atoms): 248 to 4,506 s each on 16 vCPUs (AMD EPYC, Intel Xeon).", "HSE06 single point, 4 runs (158 atoms): 393 to 903 s each on 16 vCPUs (AMD EPYC, Intel Xeon)."]}